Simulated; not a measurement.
{"title": "A matched pair for the selective deposition of Mo: Mo(C₆H₆)₂, with no inhibitor, on TiN(100) and on SiO₂", "precursor": "Mo(C₆H₆)₂ [bis(benzene)molybdenum]", "co-reactant": "H₂ [hydrogen]", "series": ["Selective deposition: Mo(C₆H₆)₂ [bis(benzene)molybdenum], with no inhibitor, on two surfaces. The first is each member in turn, and the second is amorphous SiO₂ with 4.1 OH per nm²", "Selective deposition: each precursor, with no inhibitor, on two surfaces. The first is bare TiN(100), and the second is amorphous SiO₂ with 4.1 OH per nm²"], "method": "Plane-wave PAW DFT, on periodic slabs. Learned potentials quenched any glass and proposed the poses and paths, and r²SCAN+rVV10 refined the lowest, so it gives the structures, bond lengths and charges. The other functionals' energies are single points on those structures, with hybrids only where the slab has a gap. A lower pose or path may exist, and only a few sorts of first reaction were searched.", "known_errors": "Such calculations failed our test of whether they predict a measured selectivity. A kinetic rule, which we fixed beforehand, turned their energies into a call of growth on one surface, on the other, or with no selectivity. It was right for 22 of 50 published cases (44%), where always saying “no selectivity” is right for 25. Of the 25 selective cases it got 6 and had 3 backwards, and it called 9 of the other 25 selective. Where all the functionals agreed it was right for 19 of 38. On 24 further cases it got 11, as does that same guess. This tests the slabs, the energies and that rule together, and says nothing of any one energy's accuracy. The simpler comparisons of rates that are given here weren't tested themselves, and neither they nor the methods' agreement should be read as a forecast of whether or where a film grows. Each surface is one small, ideal patch, which is taken to stay as it is. A rate is that of the most reactive site that was found, however scarce, so a face with few such sites can seem as reactive as one with many. Steps, grain boundaries, dirt, later reactions, the precursor's decomposition in the gas and the growth of nuclei are left out, so a ratio of first steps' rates isn't a film's selectivity. This method's transition states missed our check against measurements: r²SCAN+rVV10 put 18 of 19, mostly of small molecules on silicon and metals, lower against the gas than experiments do, and was off by 0.38 eV on average (76% of their mean size, or 3.7 decades in a rate at 250 °C), and rev-vdW-DF2 by 0.30 eV (59%). A second check judged r²SCAN+rVV10's mean errors by pass marks that we fixed beforehand. Its measurements are mostly of small molecules, and its desorptions mostly of weakly bound ones, near 200 K. The 55 free-energy barriers to desorption from metals were 22% off, mostly too high, which passes, but is no better than guessing one value for all (rev-vdW-DF2 was 30% off, mostly too low, and misses). Without Au and Ag r²SCAN+rVV10's error is 32%, which would miss. The 31 on bare oxides and graphite were 18% off, which passes (rev-vdW-DF2 was 29% off, and misses). The 20 prefactors of desorption were 1.5 decades off, mostly too high, which only just passes, but is no better than guessing one value for all. The 16 free-energy barriers to a first reaction on metals were 26% off, mostly too low, which misses (rev-vdW-DF2 was 26% off, mostly too low, and misses). The 14 free-energy barriers to a layer's decomposition on metals were 51% off, mostly too high, which misses, and is no better than guessing one value for all (rev-vdW-DF2 was 50% off, and misses). The worst was four times too high, in a perfect layer that left its fragments no free site, and 3 more layers gave no value. The 10 chances that a precursor reacts at a collision were 4.2 decades off, too high in 8, which misses, and is no better than guessing one value for all (rev-vdW-DF2 was 4.0 decades off, too high in 8, and misses). About half of those references are our estimates from the dose that saturates a face, whereas the calculation is for its best site. The 12 chances that H₂ or CH₄ reacts at a collision with a metal were 1.6 decades off, too high in 12, which passes (rev-vdW-DF2 was 1.0 decades off, too high in 10, and passes). The 43 full layers' densities were 27% off, which misses. On metals the outcome was right for 42 of 43 molecules that react on heating, and 18 of 27 that leave whole, which misses. Another 5 of its slowest cases hadn't ended. No rate was checked for a precursor of Mo, Ru or Hf, on a native oxide, or for any precursor on a layer. The SiO₂ slab isn't in its lowest form. The values here count from the slab as it was prepared, unless they say otherwise.", "definitions": "Energies are electronic ones, in eV, with no zero-point term. A binding energy, a top and a reaction energy count from the surface and the molecule apart, and are negative where they lie lower. A reaction's top is its highest saddle, or what stands in for one, and its products may lie higher still. Its barrier is that top above the whole molecule's bound state, as it's given. No barrier was searched between that state and the gas or a path's start, so the desorption barrier is taken as the binding's size. A reaction's values are those of the site where its path was followed, and its product may lie lower at another. A table of the fastest reaction's rates takes each method's own fastest at each temperature. A star marks what is bound to the surface, and ·H a molecule or ligand that has taken up a hydrogen.", "rates": {"about": "Rates are by transition-state theory, from each named method's energies on r²SCAN+rVV10's structures, with a value for each temperature. The spread is the range of the methods' logarithms. rev-vdW-DF2 and optB88-vdW are close kin, so their agreement shows little. Gases are ideal, with their translation, rigid rotation, symmetry number and spin. Calculated vibrations are r²SCAN+rVV10's harmonic ones, of the whole molecule and of the surface's light atoms that it engages. A small imaginary one counts as real, and any under 50 cm⁻¹ is raised to that. Estimated vibrations come from a rule of ours, which turns a gas's rigid motions into soft vibrations and is fitted to calculated ones, so their prefactors are only typical ones. On 919 calculated states, most of them outside that fit, it misses the free energy's thermal part by 12% on average (about 13-fold in a rate at 280 °C), and by far more with bulky ligands, so it's shifted to match a like calculated state where there is one. Where H₂ meets a precursor's fragment, the estimate for a top or an added product is instead the median of the like calculated ones, which misses those by 7% on average. Every site is taken to cover 0.2 nm², to match the calculated one, to ignore its neighbours and to trap each molecule that strikes it while it's empty. Desorption follows from that by detailed balance. “At once” marks a constant over kT/h, about 10¹³ s⁻¹, where this theory fails and no spread is given. A reaction's rate is how fast an unreacted site is converted for good, if that were its only reaction. A product can fall back until its by-product leaves, or until a further step uses it up, which is assumed to take a second. Only the time that a site spends unreacted is counted, so a rate can exceed that step's. An H atom that splits off an arriving molecule on a metal is assumed not to return. The rate includes the wait for a molecule, so it can't exceed the collisions, and methods that all reach that limit may still differ on the barrier. Tunnelling, other conformers and a weakly bound molecule's free gliding are left out, so the spread isn't the whole error. These are single steps on an ideal face, and not rates of growth.", "celsius": [150, 250, 350], "pressures_Pa": {"precursor": 10, "co-reactant": 100}}, "surfaces": {"TiN(100)": {"is": "bare TiN(100)", "work_function_eV": {"r²SCAN+rVV10": 2.79}}, "SiO₂": {"is": "amorphous SiO₂ with 4.1 OH per nm²", "note": "This is one patch of 1.5 nm² of one glass, whose sites differ from each other and from other patches'. It has strained small rings, and hollows about 5 Å deep.", "slab's_band_edges_from_the_vacuum_eV": {"r²SCAN+rVV10": {"highest_filled": -8.15, "lowest_empty": -1.93}, "HSE06-D3(BJ)": {"highest_filled": -9.09, "lowest_empty": -1.75}}}}, "precursor_on_the_clean_surfaces": {"TiN(100)": {"cell": "1.16 nm², 104 atoms before the gas, 3×3 k-points and 510 eV", "whole_molecule": {"held_by": "no bond or hydrogen bond, going by distances", "shortest_distances_Å": {"its C to the face's Ti": 3.1}, "bader_charge_of_the_bound_molecule_e": -0.06, "binding_energy_eV": {"r²SCAN+rVV10": -0.91, "rev-vdW-DF2": -0.72, "optB88-vdW": -0.88, "spread": "0.19 eV (21%)"}, "vibrations": "calculated", "desorption": {"log10_prefactor_per_second_at_250_C": 16.1, "log10_rate_constant_per_second": {"r²SCAN+rVV10": [6.4, 8.3, 9.5], "rev-vdW-DF2": [8.7, 10.1, 11.0], "optB88-vdW": [6.7, 8.5, 9.7], "spread": [2.3, 1.8, 1.5]}}}, "fastest_reaction_by_r²SCAN+rVV10_at_250_C": {"equation": "Mo(C₆H₆)₂ → C₁₂H₁₁Mo* + H*, by C–H scission, on the face's metal atoms", "doubts": ["Some of these results are doubtful; see the notes after them."], "sort": "scission of one of its C–H bonds on the face's metal atoms", "lengths_at_its_top_Å": {"C–H, parting": 1.66}, "bader_charge_of_the_gas's_atoms_at_its_end_e": -0.66, "barrier_eV": {"r²SCAN+rVV10": 1.23, "rev-vdW-DF2": 1.19, "optB88-vdW": 1.19, "spread": "0.04 eV (3%)"}, "top_eV": {"r²SCAN+rVV10": 0.32, "rev-vdW-DF2": 0.48, "optB88-vdW": 0.31, "spread": "0.17 eV (53%)"}, "reaction_energy_eV": {"r²SCAN+rVV10": -2.59, "rev-vdW-DF2": -2.24, "optB88-vdW": -2.53, "spread": "0.35 eV (14%)"}, "vibrations": "calculated", "log10_prefactor_per_second_at_250_C": 12.4, "notes_on_the_results": {"doubts": ["Its reaction energy is that of a lower form of the product, to which no way was calculated."]}}, "log10_rate_of_the_fastest_reaction_per_site_per_second": {"r²SCAN+rVV10": [-3.0, -2.4, -1.9], "rev-vdW-DF2": [-4.8, -3.8, -3.2], "optB88-vdW": [-2.8, -2.3, -1.8], "spread": [2.0, 1.5, 1.4]}, "other_reactions": [{"equation": "Mo(C₆H₆)₂ → C₁₂H₁₁Mo* + H*, by C–H scission, with the H going to the face's N", "r²SCAN+rVV10": {"top_eV": 0.25, "reaction_energy_eV": -0.06}, "notes_on_the_results": {"doubts": ["At 250 °C its product mostly falls back."]}}]}, "SiO₂": {"cell": "1.45 nm², 101 atoms before the gas, 1×1 k-points and 540 eV", "whole_molecule": {"held_by": "no bond or hydrogen bond, going by distances", "shortest_distances_Å": {"its Mo to the face's H": 2.81}, "bader_charge_of_the_bound_molecule_e": 0.11, "binding_energy_eV": {"r²SCAN+rVV10": -1.07, "rev-vdW-DF2": -0.94, "optB88-vdW": -1.21, "HSE06-D3(BJ)": -1.13, "ωB97M-V": -1.14, "spread": "0.27 eV (25%)"}, "vibrations": "calculated", "desorption": {"log10_prefactor_per_second_at_250_C": 16.7, "log10_rate_constant_per_second": {"r²SCAN+rVV10": [5.6, 7.7, 9.2], "rev-vdW-DF2": [7.2, 9.0, 10.2], "optB88-vdW": [4.0, 6.5, 8.1], "HSE06-D3(BJ)": [4.9, 7.2, 8.7], "ωB97M-V": [4.8, 7.1, 8.6], "spread": [3.2, 2.5, 2.1]}}}, "fastest_reaction_by_r²SCAN+rVV10_at_250_C": {"equation": "O–H* + Mo(C₆H₆)₂ → O–Mo(C₆H₆)(C₆H₆·H)*", "doubts": ["Some of these results are doubtful; see the notes after them."], "sort": "addition of the face's O–H to its C₆H₆ ligand and its Mo", "lengths_at_its_top_Å": {"O–H, parting": 3.29, "H–C, forming": 2.34, "Mo–O, forming": 2.79}, "bader_charge_of_the_gas's_atoms_at_its_end_e": 0.84, "barrier_eV": {"r²SCAN+rVV10": 1.08, "rev-vdW-DF2": 0.95, "optB88-vdW": 0.79, "HSE06-D3(BJ)": 1.28, "ωB97M-V": 1.22, "spread": "0.49 eV (45%)"}, "top_eV": {"r²SCAN+rVV10": 0.0, "rev-vdW-DF2": 0.01, "optB88-vdW": -0.42, "HSE06-D3(BJ)": 0.15, "ωB97M-V": 0.07, "spread": "0.57 eV"}, "reaction_energy_eV": {"r²SCAN+rVV10": -1.01, "rev-vdW-DF2": -0.96, "optB88-vdW": -1.34, "HSE06-D3(BJ)": -0.91, "ωB97M-V": -0.94, "spread": "0.43 eV (43%)"}, "vibrations": "calculated", "log10_prefactor_per_second_at_250_C": 12.3, "notes_on_the_results": {"doubts": ["By r²SCAN+rVV10 at 250 °C its product mostly falls back, so its rate rests on the assumed further step, and would be higher if that is quicker.", "Another proposed path, which might be lower, came to nothing in DFT.", "Its reaction energy is that of a lower form of the product, to which no way was calculated."]}}, "log10_rate_of_the_fastest_reaction_per_site_per_second": {"r²SCAN+rVV10": [-3.1, -5.2, -6.6], "rev-vdW-DF2": [-3.7, -5.7, -7.0], "optB88-vdW": [0.4, -2.0, -4.0], "HSE06-D3(BJ)": [-4.4, -6.2, -7.5], "ωB97M-V": [-4.0, -5.9, -7.2], "spread": [4.8, 4.2, 3.5]}, "other_reactions": [{"equation": "Mo(C₆H₆)₂ → Mo(C₆H₆)* + C₆H₆", "no_result": "DFT followed it, but its top, its product or its rate was unsound, so its values are left out. As calculated it wasn't clearly faster than those that are given, though it might be."}]}}, "co_reactant_on_the_clean_surface": {"TiN(100)": {"cell": "1.16 nm², 104 atoms before the gas, 3×3 k-points and 510 eV", "whole_molecule": {"held_by": "no bond or hydrogen bond, going by distances", "shortest_distances_Å": {"its H to the face's Ti": 2.24}, "bader_charge_of_the_bound_molecule_e": -0.02, "binding_energy_eV": {"r²SCAN+rVV10": -0.18, "rev-vdW-DF2": -0.12, "optB88-vdW": -0.13, "spread": "0.06 eV (33%)"}, "vibrations": "calculated", "desorption": {"log10_rate_constant_per_second": {"r²SCAN+rVV10": ["at once", "at once", "at once"], "rev-vdW-DF2": ["at once", "at once", "at once"], "optB88-vdW": ["at once", "at once", "at once"]}}}, "fastest_reaction_by_r²SCAN+rVV10_at_250_C": {"equation": "H₂ → H* + H*, on the face's metal atoms", "doubts": ["Some of these results are doubtful; see the notes after them."], "sort": "scission of its H–H bond on the face's metal atoms", "lengths_at_its_top_Å": {"H–H, parting": 1.4}, "bader_charge_of_the_gas's_atoms_at_its_end_e": -1.01, "barrier_eV": {"r²SCAN+rVV10": 1.18, "rev-vdW-DF2": 1.27, "optB88-vdW": 1.26, "spread": "0.09 eV (8%)"}, "top_eV": {"r²SCAN+rVV10": 1.01, "rev-vdW-DF2": 1.16, "optB88-vdW": 1.13, "spread": "0.15 eV (15%)"}, "reaction_energy_eV": {"r²SCAN+rVV10": 0.34, "rev-vdW-DF2": 0.64, "optB88-vdW": 0.52, "spread": "0.30 eV (88%)"}, "vibrations": "calculated", "log10_prefactor_per_second_at_250_C": 12.2, "notes_on_the_results": {"doubts": ["By r²SCAN+rVV10 at 250 °C its H could return within a second, so its rate holds only if that H is carried off."]}}, "log10_rate_of_the_fastest_reaction_per_site_per_second": {"r²SCAN+rVV10": [-7.3, -5.1, -3.6], "rev-vdW-DF2": [-9.1, -6.6, -4.8], "optB88-vdW": [-8.8, -6.3, -4.6], "spread": [1.8, 1.5, 1.2]}, "other_reactions": [{"equation": "H₂ → H* + H*, with one H going to the face's N", "r²SCAN+rVV10": {"top_eV": 0.68, "reaction_energy_eV": 0.59}, "notes_on_the_results": {"doubts": ["At 250 °C its product mostly falls back."]}}]}}, "co_reactant_on_what_the_precursor_leaves_at_250_C": {"SiO₂": {"the_fragment": "It's the product of O–H* + Mo(C₆H₆)₂ → O–Mo(C₆H₆)(C₆H₆·H)*. The fragment is taken as given. By r²SCAN+rVV10 at 250 °C and 10 Pa it forms at 10^-0.2 s⁻¹ for each site, and falls back at 10^5.0 s⁻¹. That first reaction has doubts of its own. ·H₂ marks a ligand that has taken up two hydrogens. An atom that is called the face's may be the fragment's.", "cell": "1.45 nm², 126 atoms before the gas, 1×1 k-points and 540 eV", "whole_molecule": {"held_by": "no bond or hydrogen bond, going by distances", "shortest_distances_Å": {"its H to the face's H": 2.26}, "bader_charge_of_the_bound_molecule_e": 0.0, "binding_energy_eV": {"r²SCAN+rVV10": -0.09, "rev-vdW-DF2": -0.09, "optB88-vdW": -0.11, "HSE06-D3(BJ)": -0.11, "ωB97M-V": -0.11, "spread": "0.02 eV"}, "vibrations": "calculated", "desorption": {"log10_rate_constant_per_second": {"r²SCAN+rVV10": ["at once", "at once", "at once"], "rev-vdW-DF2": ["at once", "at once", "at once"], "optB88-vdW": ["at once", "at once", 13.1], "HSE06-D3(BJ)": ["at once", "at once", 13.1], "ωB97M-V": ["at once", "at once", 13.1]}}}, "fastest_reaction_by_r²SCAN+rVV10_at_250_C": {"equation": "Mo(C₆H₆)(C₆H₆·H)* + H₂ → MoH(C₆H₆)(C₆H₆·H)* + H*, with that H on an atom that held the fragment, and then MoC₁₂H₁₄ leaves to the gas", "doubts": ["Some of these results are doubtful; see the notes after them."], "sort": "scission of its H–H bond across the fragment's bond to the face", "lengths_at_its_top_Å": {"H–H, parting": 0.75, "H–O, forming": 2.28, "Mo–H, forming": 2.45}, "barrier_eV": {"r²SCAN+rVV10": 0.69, "rev-vdW-DF2": 0.68, "optB88-vdW": 0.68, "HSE06-D3(BJ)": 0.66, "ωB97M-V": 0.68, "spread": "0.03 eV (4%)"}, "top_eV": {"r²SCAN+rVV10": 0.59, "rev-vdW-DF2": 0.6, "optB88-vdW": 0.57, "HSE06-D3(BJ)": 0.55, "ωB97M-V": 0.57, "spread": "0.05 eV (8%)"}, "reaction_energy_with_the_by_product_in_the_gas_eV": {"r²SCAN+rVV10": 1.17, "rev-vdW-DF2": 1.15, "optB88-vdW": 1.54, "HSE06-D3(BJ)": 1.14, "ωB97M-V": 1.25, "spread": "0.40 eV (34%)"}, "desorption_barrier_of_the_by_product_eV": {"r²SCAN+rVV10": 1.28, "rev-vdW-DF2": 1.19, "optB88-vdW": 1.52, "HSE06-D3(BJ)": 1.42, "ωB97M-V": 1.37, "spread": "0.33 eV (26%)"}, "vibrations": "calculated and estimated", "log10_prefactor_per_second_at_250_C": 11.7, "notes_on_the_results": {"doubts": ["Its by-product was taken away and the rest relaxed. A short scan of any bond that held it met nothing harder than the reaction itself, but no saddle was searched for, so the rate is an upper limit.", "A path with a saddle 0.29 eV lower was passed over, for its poorer product or its other stages."]}}, "log10_rate_of_the_fastest_reaction_per_site_per_second": {"r²SCAN+rVV10": [-4.4, -2.1, -0.9], "rev-vdW-DF2": [-4.2, -2.1, -1.0], "optB88-vdW": [-8.2, -5.2, -2.9], "HSE06-D3(BJ)": [-4.1, -1.8, -0.6], "ωB97M-V": [-5.3, -2.5, -0.9], "spread": [4.1, 3.4, 2.3]}, "other_reactions": [{"equation": "Mo(C₆H₆)(C₆H₆·H)* + H₂ → Mo(C₆H₆·H)(H₂)* + C₆H₆, with further changes of bonds, with the co-reactant's H–H bond parted", "doubts": ["Some of these results are doubtful; see the notes after them."], "r²SCAN+rVV10": {"top_eV": 1.06, "reaction_energy_with_the_by_product_in_the_gas_eV": 1.17}, "notes_on_the_results": {"doubts": ["Its top is a constrained structure, and no saddle.", "Bonds other than its own changed too, and the energies include that."]}}, {"equation": "Mo(C₆H₆)(C₆H₆·H)* + H₂ → MoH(C₆H₆)* + C₆H₆·H₂", "doubts": ["Some of these results are doubtful; see the notes after them."], "r²SCAN+rVV10": {"top_eV": 0.84, "reaction_energy_with_the_by_product_in_the_gas_eV": 1.67}, "notes_on_the_results": {"doubts": ["One of its bonds parts where no saddle was located, so its saddle is that of another stage."]}}]}}, "comparison": {"about": "These are calculated steps on ideal slabs, and no forecast of whether or where a film grows, even where the methods agree. A rule that we built on such steps called 22 of 50 published cases of selective deposition rightly (44%), where always saying “no selectivity” gets 25. What follows comes from the same states as the rates above. The precursor's uptake is how often an empty site gains it for at least a second. Where the bound molecule stays that long, every collision is assumed to count, less any that a calculated saddle before that state turns back. Otherwise it's the collisions times the chance of its likeliest reaction that leaves its central atom there. It has a range where a product can fall back or carry that atom off, or where the whole molecule, if it ignored its neighbours, would fill most sites but leaves within a second, as the further step that uses that state up takes a second or no time. Where r²SCAN+rVV10 has a by-product leave within that second, its calculated exit is the further step, and gives no range.", "log10_of_the_precursor's_uptake_on_TiN(100)_over_that_on_SiO₂": {"r²SCAN+rVV10": ["-2.8 to 0.1", "-2.2 to 2.8", "-1.7 to 4.7"], "rev-vdW-DF2": ["-4.5 to -1.1", "-3.5 to 1.8", "-2.9 to 3.8"], "optB88-vdW": ["-7.0 to -3.7", "-6.0 to -0.2", "-5.0 to 2.1"], "spread": [4.2, 3.8, 3.3]}, "at_250_C": "By r²SCAN+rVV10, on TiN(100) the precursor is taken up by reacting (Mo(C₆H₆)₂ → C₁₂H₁₁Mo* + H*, by C–H scission, on the face's metal atoms), at about 10^-2 s⁻¹. On SiO₂ the precursor is taken up by reacting (O–H* + Mo(C₆H₆)₂ → O–Mo(C₆H₆)(C₆H₆·H)*), at about 10^-5 s⁻¹, or at about 10^0 s⁻¹ if that product, which can fall back, is used up at once. On SiO₂ that reaction may have an easier way than the one that is given, so the rate may be too low. Its calculated uptake is left undecided between the two by all 3 methods."}}